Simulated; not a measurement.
{"formula": "CoPtBe2", "space_group": "Fm-3m", "property": "relaxed structure and formation energy", "method": {"name": "r²SCAN", "program": "dft", "known_error": "On magnetic metals in our tests, it missed measured formation enthalpies by 0.08 eV per atom and volumes by 2% on average. Its competing phases and elements may have used any of our builds. Put on one zero, their energies agreed within 0.13 meV per atom in nine of ten, but about one magnetic run in fifty ended in another state."}, "notes": ["A learned potential took the relaxation's first steps, and DFT finished it. No distortion of lower symmetry was looked for, except any that an order of spins or orbitals brings, so the crystal may be unstable against one.", "The values with spin–orbit coupling rest on a further run, with no atom moved and the spins started along c. All the others leave it out.", "The hull is built from a list of measured and predicted phases of these elements, in the same method. Most of those were relaxed by a learned potential and then loosely by DFT, which in a few left the potential's cell as it was.", "In our tests the cohesive energies of 22 transition metals missed by 0.4 eV per atom on average, and a compound carries its elements' errors in proportion.", "The states at the Fermi level are averaged over about 0.1 eV.", "The formation energy is relative to ferromagnetic fcc Co (lower in r²SCAN than its usual form), fcc Pt and hcp Be.", "Our list of phases has no other structure of this formula, so none was compared.", "The relaxed crystal is itself among the listed phases, one from the Materials Project.", "r²SCAN puts the magnetic metals Cr, Fe and Co too low in energy beside many of their compounds, so one that has been made can seem unstable, most of all where that element is among its competing phases. In our tests, the formation energies of CoSb, Co₂P, Zr₂Co, HfCo₂, FeGe, FeSi and Cr₃Si lay about 0.1 to 0.2 eV per atom above measured ones, but those of Pt's alloys with Cr or Fe (CrPt₃, FePt, FePt₃ and Fe₃Pt) lay about as far below."], "caution": "Some of these results are doubtful; see the notes after them.", "structure": {"cell": {"a": 5.438}, "sites": [["Co", "4a", 0, 0, 0], ["Pt", "4b", 0.5, 0.5, 0.5], ["Be", "8c", 0.25, 0.25, 0.25]], "relaxed_in": "r²SCAN", "before_relaxation": {"source": "a calculated one from the Materials Project", "space_group": "Fm-3m", "cell": {"a": 5.418}, "sites": [["Co", "4a", 0, 0, 0], ["Pt", "4b", 0.5, 0.5, 0.5], ["Be", "8c", 0.25, 0.25, 0.25]]}}, "values": {"formation_energy_eV_per_atom": -0.561, "energy_above_hull_meV_per_atom": 0, "cohesive_energy_eV_per_atom": 5.06, "band_gap_eV": 0.0, "states_at_fermi_level_per_eV_per_atom": 0.22, "unenhanced_sommerfeld_coefficient_mJ_per_K2_per_mol_of_atoms": 0.52, "density_g_per_cm3": 11.23, "volume_Å3_per_atom": 10.05, "magnetic_order": "antiferromagnetic", "kind_of_order_is_decided_in_this_method": true, "net_moment_μB_per_formula_unit": 0.0, "formation_energy_with_spin_orbit_eV_per_atom": -0.555, "band_gap_with_spin_orbit_eV": 0.0, "states_at_fermi_level_with_spin_orbit_per_eV_per_atom": 0.22, "dimensions_of_bonding": 3, "is_polar": false, "nearest_neighbours_Å": {"Co–Be": 2.35, "Pt–Be": 2.35}, "neighbours": {"Co": "8 Be at 2.35 Å and 6 Pt at 2.72 Å", "Pt": "8 Be at 2.35 Å and 6 Co at 2.72 Å", "Be": "4 Co at 2.35 Å, 4 Pt at 2.35 Å and 6 Be at 2.72 Å"}, "shortest_distances_of_other_pairs_Å": {"Co–Co": 3.85, "Pt–Pt": 3.85}, "lowest_mixture_of_other_formulas": [{"formula": "CoPt3Be4", "space_group": "R-3m", "share_of_atoms": 0.667, "formation_energy_eV_per_atom": -0.678, "structure_is_by_analogy": true}, {"formula": "Co5Be7", "space_group": "Immm", "share_of_atoms": 0.286, "formation_energy_eV_per_atom": -0.209, "structure_is_by_analogy": true}, {"formula": "Co", "share_of_atoms": 0.048}], "energy_above_that_mixture_meV_per_atom": -50}, "notes_on_the_results": {"notes": ["Only some starts reach its moments, and DFT often gives such a metal moments that the real one lacks, so this one's may not be real."]}, "run_times": {"relaxation_and_ground_state": ["The learned potential PET-OMat, first guess at the structure, which DFT may not use (4 atoms): 7 s on 4 vCPUs (Intel Xeon).", "r²SCAN single point, 8 runs: from 4 s (4 atoms, 10×10×10 k-mesh, light settings) to 14 s (8 atoms, 500 k-points, spin-polarised, light settings) on 4 vCPUs, summing to 60 s.", "r²SCAN single point (8 atoms, 1,323 k-points, spin-polarised): 9 s on 16 vCPUs (Intel Xeon).", "r²SCAN relaxation, 5 runs (4 atoms): from 5 s to 10 s (both of those: 1,024 k-points, spin-polarised, 4 steps) on 4 vCPUs, summing to 43 s.", "r²SCAN relaxation, 2 runs (8 atoms, spin-polarised): 7 s (500 k-points, 6 steps) and 15 s (1,323 k-points, 5 steps) on 16 vCPUs (Intel Xeon).", "r²SCAN single point with band energies (8 atoms, 1,323 k-points, bands at 300 k-points, spin-polarised): 17 s on 16 vCPUs (Intel Xeon).", "r²SCAN single point with density of states (8 atoms, 256 k-points, 2,048-point k-mesh for the density of states, spin-polarised): 7 s on 16 vCPUs (Intel Xeon).", "r²SCAN+SOC single point with density of states (8 atoms, 256 k-points, 2,048-point k-mesh for the density of states): 35 s on 16 vCPUs (Intel Xeon).", "Together these used 31 vCPU-minutes."]}}